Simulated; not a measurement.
{"film": "amorphous Ga–Zn oxide (Ga:Zn = 5:1)", "defect": "a proton", "series": "Protons in whole cells of amorphous In–Ga–Zn oxides, from film to film", "method": "Plane-wave PAW DFT in our DFT code, at the one k-point (¼, ¼, ¼) and at the film's own fixed lattice. r²SCAN found the structures, with the middle of a smooth cutoff at 330 eV in the searches and then at 540 eV. HSE06, DD-PBE0 and HISS are single points at those structures, at 510 eV. DD-PBE0 has 1/ε∞ = 0.309 of exact exchange, by the film's calculated ε∞, and HISS is a double range-separated hybrid. An even number of electrons was relaxed without spin, and then tested for a lower magnetic state in r²SCAN, but not in the hybrids. \"HSE06, relaxed\" has each structure converged again in HSE06. The search alone was at the k-point (½, ½, ½). A site is named by the metals about its O in the perfect film. The proton was relaxed from three starts on every O, and from more on the lower ones, with no anneal of the film. The hydride was relaxed in holes throughout the cell, and again about the lowest. A minimum or a hop wasn't kept if its atoms that move over 0.5 Å are 20 or more, and form a chain across the cell, and so join their own images. A glass can relax for good when it's disturbed. So at low or limiting minima the defect was undone and the film relaxed, and any gain of over 0.05 eV was added back there, and at each minimum that is nearer to that film than to the first. That test can miss a gain, so a low site may still owe some of its depth to one. It can also find a gain that a form hadn't taken, which puts that form too high. At −1, H was also searched throughout the cell as a hydroxyl beside two electrons that metals trap, mostly by drawing two metals together as the O between them made way. That search was at (¼, ¼, ¼), and passed over any form whose undoing left the glass itself lower. Each such form has its own correction for images. It had no hops, so how fast it arises is unknown. The table's energies are r²SCAN single points at 540 eV on the search's structures. An O's lowest minimum may also be one that the search for hops came upon, and the low sites were searched hardest. The cell's lowest were relaxed again at 540 eV. A linear fit of ours, of the hybrids' energies to interatomic distances, then picked any further minima of charge +1 that a hybrid might put under the lowest, and up to three of those were converged too. One was passed over if it lay in another relaxed film, or if its own or a neighbour's undoing showed a gain in r²SCAN, or by that fit one of over half its depth in a hybrid. No value is the fit's. A formation energy has the Fermi level at the same method's conduction edge, with the atoms at rest, counts O from ½O₂ and H from ½H₂, and has Kumagai and Oba's correction for a charge's images, as the mean over the cell's converged structures at that charge. The level is the Fermi level at which the lowest forms that were found at the two charges tie, wherever they lie in the cell. It's counted from that edge, so one in the gap is negative. Lengths, charges and harmonic wavenumbers are r²SCAN's. In, Ga and Zn count as bonded to O within 2.65, 2.35 and 2.5 Å, and to H within 2.45, 2.2 and 2.25. A bond to O is broken or made if it passes that by 0.15 Å on both sides.", "film's_making": "The film is modelled by 8 cubic, periodic and stoichiometric cells of 174 atoms, with no surface and no hydrogen of their own. A learned potential cooled each from a melt, at 10 K/ps from 1,900 to 700 K, at no pressure. r²SCAN relaxed the cells to zero pressure, though a cube keeps a shear stress of about 1 GPa, and aged them: it put a vacancy (neutral, and +2) or a proton at each O, or a hydride beside each metal atom, relaxed, undid that and relaxed again, and kept any form that was over 0.04 eV lower with no O–O or metal–metal bond. A wider search can still find lower ones. A sputtered or ALD film isn't made so, and its structure may differ.", "known_errors": "In six cells of different compositions, r²SCAN's search for the proton went on with more starts at every O and about 70% more hops, which lowered the lowest site in one, by 0.06 eV. An anneal by a learned potential, of 32 ps at up to 900 K, then led to a deeper site in two, by 0.12 and 0.18 eV (9 and 15% of the long-range barrier), or in all six, by up to 0.5, if changes that span the cell count. None of those cells was of lowered density. Some of a site's depth in a hybrid may be a gain of the film's that r²SCAN lacks. The remaining tests were of defects at single sites in such films. Forms in five compositions were relaxed again in cells eight times as large, in r²SCAN at the lower cutoff and with no new search. Some bare vacancies then gave their electrons to the band, and fell by 0.4 to 1.5 eV (30% of r²SCAN's gap or more), so the small cell can hold forms that a film wouldn't. They were all three neutral ones whose filled level lay within 0.3 eV of the conduction edge, three of 13 from there to 0.7, and seven of nine at +1 within 0.6, but none of 13 deeper forms. With electrons kept at the defect, 39 levels moved by 0.05 eV (root mean square; 4% of that gap), and 81 formation energies by 0.06, but 20 others, in which more than five atoms move over 0.5 Å, by 0.18 (15%). At the same structures, 16 r²SCAN levels differed in VASP by 0.04 eV, and 40 formation energies by 0.07 (root mean squares; 3 and 5% of the gap). From each method's conduction edge, 29 levels lay on average 0.57 eV higher in r²SCAN than in the RPA with G₀W₀'s edge, and 0.40 higher in HSE06 (19 and 14% of G₀W₀'s gap). DD-PBE0's and HISS's differed from the RPA's by 2 and 5% of it (root mean squares), though their gaps are 17% wider. Those tests were made before the hydroxyl was searched at −1. With about twice the starts its energy stayed within 0.05 eV at 17 of 24 sites, fell at six, by up to 0.3 eV (about 25% of r²SCAN's gap), and rose at one, by 0.4. A site then also starts from the whole cell's other minima, which lowered about one in eight, by a median of 0.3 eV and up to 1.2. Others may be missed by as much. In cells eight times as large, 20 forms with two electrons trapped beside one H were relaxed again too. Five of the nine whose filled level lay over r²SCAN's conduction edge or within 0.3 eV of it gave them to the band, but none of 11 deeper ones. With their electrons kept, their levels moved by 0.05 eV (root mean square; 3% of r²SCAN's gap). With the hydroxyl, 13 r²SCAN levels differed in VASP by 0.02 eV (2% of the gap), and 11 lay on average 0.57 eV over the RPA's, HSE06's 0.36 over, DD-PBE0's 0.04 under and HISS's 0.06 over (19, 12, 1 and 2% of G₀W₀'s gap). The correction for images puts its whole charge at the H, which by a model of two point charges lowers its level by about 0.02 eV.", "lab_check": "We found no measured thermodynamic level or formation energy of this defect in an amorphous film, so those and their trends with composition are unchecked. r²SCAN and HSE06 make H a shallow donor in crystalline ZnO, In₂O₃ and β-Ga₂O₃, as H or muonium is observed to be, while DD-PBE0 and HISS put its (+1/−1) level 0.3 eV under β-Ga₂O₃'s conduction edge. In dense amorphous InGaZnO₄ each method makes the lowest H⁺ stabler than the lowest H⁻ up to the conduction edge, in all eight cells, and in HSE06 no neutral atom was stable at any of 58 sites, as measured carriers and muons imply. A hydroxyl beside two trapped electrons, which was searched after that check, is stabler than the cell's lowest H⁺ at the edge in one of them in DD-PBE0 and HISS, and in none in r²SCAN or HSE06. With no bar set, H⁻'s filled level there (at the 50 or so sites where it stood out from the valence band) was on average 27% shallower in HSE06 than a measured state that grows with H but may be OH's, and 3 to 6% deeper in HISS and DD-PBE0. Five of hydrogen's harmonic wavenumbers in crystalline ZnO and In₂O₃ were 5.3% from measured ones in r²SCAN (root mean square, with the stretches' anharmonicity taken out), which just misses our bar of 5%. HSE06's gap of amorphous InGaZnO₄ is 21% under measured ones, and DD-PBE0's and HISS's are 8 to 9% over.", "cell": {"name": "cell 3", "atoms": "Ga60 Zn12 O102", "side_Å": 12.83, "film's_density_g/cm³": 5.2, "defects_per_cm³": "5e+20"}, "table_in_r²SCAN": {"columns": "the O and its metals; and at its lowest minimum, H's distances to that O and to the next in Å, the furthest move of an atom of the film in Å, and the energy. Energies are in eV, over the table's lowest.", "rows": ["72 Ga2 0.983 1.85 1.4 0.84", "73 Ga3 0.968 2.45 0.8 0.55", "74 Ga3 0.993 1.82 0.2 1.34", "75 Ga3Zn 0.976 2.27 0.7 2.13", "76 Ga3 1.001 1.62 0.8 1.16", "77 Ga4 1.061 1.39 0.5 1.45", "78 Ga3 0.969 2.03 1.3 0.53", "79 Ga2Zn 0.968 2.29 0.2 0.89", "80 Ga3 0.977 2.06 1.0 1.30", "81 Ga3 0.977 2.28 0.3 1.19", "82 Ga3Zn 0.998 1.60 0.7 1.07", "83 Ga3 0.986 2.28 0.4 1.79", "84 Ga2Zn 1.053 1.51 0.4 1.44", "85 Ga3 0.994 1.75 0.7 0.86", "86 Ga2 1.007 1.63 0.4 1.07", "87 Ga2Zn 0.975 2.23 0.4 0.79", "88 Ga3 0.977 2.39 0.3 0.73", "89 Ga2Zn 0.988 1.94 1.6 0.85", "90 Ga2 0.968 2.69 0.3 0.39", "91 Ga2Zn 1.012 1.66 0.5 1.02", "92 Ga3 1.006 1.64 0.6 0.99", "93 Ga3 0.991 2.19 0.5 1.35", "94 Ga2Zn 0.972 2.10 1.6 0.23", "95 Ga3 1.013 1.70 1.6 1.15", "96 Ga2Zn 0.985 1.69 1.3 0.86", "97 Ga3 1.045 1.43 1.3 0.92", "98 Ga3 1.015 1.62 0.3 0.77", "99 Ga2Zn 0.974 2.25 1.0 0.56", "100 Ga2Zn 0.979 2.02 1.0 1.21", "101 Ga2Zn 0.994 1.71 0.7 1.39", "102 Ga2Zn 0.986 2.00 0.3 1.45", "103 Ga3 0.977 2.07 0.7 1.11", "104 Ga2Zn 0.988 1.89 0.4 1.67", "105 Ga3 0.980 2.04 0.6 1.27", "106 Ga3 0.983 1.73 0.5 1.04", "107 Ga2Zn2 1.023 1.53 1.3 0.97", "108 Ga3 0.996 1.78 0.4 1.06", "109 Ga3 0.979 2.02 0.9 1.53", "110 Ga3 0.989 1.88 0.7 0.90", "112 Ga3 0.995 1.84 0.5 1.62", "113 Ga3Zn 0.968 2.42 1.5 1.03", "114 Ga3 0.974 2.28 0.2 1.40", "115 Ga3 0.972 2.34 0.4 1.06", "116 Ga3 1.022 1.56 0.8 1.04", "117 Ga4 1.009 1.49 1.0 0.94", "118 Ga3 0.978 2.05 0.4 0.82", "119 Ga3 0.988 1.90 2.1 1.03", "120 Ga2Zn 0.996 1.86 0.4 1.39", "121 Ga3 0.982 1.95 0.4 1.35", "122 Ga2Zn 1.014 1.48 1.7 0.57", "123 Ga3 0.990 1.83 0.3 1.46", "124 Ga2Zn 0.977 2.03 0.7 0.98", "125 Ga3 0.969 2.32 0.5 0.82", "126 Ga3 0.976 2.36 0.3 1.50", "127 Ga2Zn 0.975 2.13 2.3 0.58", "128 Ga2Zn 0.978 2.01 0.4 0.88", "129 Ga3 0.976 2.13 1.1 1.40", "130 Ga2Zn 0.973 2.35 0.2 0.87", "131 Ga3 0.999 1.71 0.8 0.94", "132 Ga3Zn 1.013 1.53 1.1 0.88", "133 Ga3Zn 0.985 2.08 0.7 1.34", "134 Ga3 0.968 2.11 0.7 0.54", "135 Ga2Zn2 0.980 2.10 0.5 1.44", "136 Ga2Zn 1.006 1.84 0.5 1.10", "137 Ga3 0.979 2.12 0.8 0.98", "138 Ga3 0.980 2.49 0.9 1.94", "139 Ga2Zn 1.008 1.61 0.4 1.40", "140 Ga3Zn 0.971 2.35 0.5 1.03", "141 Ga3 0.996 1.73 1.5 0.62", "142 Ga2Zn 0.977 2.08 0.3 0.92", "143 Ga2Zn 0.975 2.15 0.5 0.59", "144 Ga2Zn2 0.989 1.72 0.6 0.66", "145 Ga3 1.032 1.57 0.5 1.14", "146 Ga2Zn 1.034 1.51 0.4 1.17", "147 Ga3Zn 0.976 2.50 0.5 1.40", "148 Ga3 0.986 1.75 1.1 0.00", "149 Ga2Zn 0.988 1.87 0.3 1.42", "150 Ga3 0.973 2.26 0.3 1.03", "151 Ga3 0.997 1.63 2.1 0.65", "152 Ga2Zn 1.085 1.36 0.9 0.98", "153 Ga3 1.029 1.55 0.7 1.53", "154 Ga3 1.055 1.48 1.5 0.81", "155 Ga3 1.029 1.49 0.9 0.92", "156 Ga2Zn 1.004 1.52 0.9 0.94", "157 Ga3 0.974 2.63 0.5 2.02", "158 Ga2Zn 0.981 1.82 0.3 0.68", "159 Ga3 1.010 1.64 1.2 0.43", "160 Ga2Zn 0.978 2.31 0.3 0.61", "161 Ga3 0.973 2.13 0.6 0.71", "162 Ga3 1.009 1.67 1.4 1.36", "163 Ga3 0.988 1.79 0.2 1.38", "164 GaZn2 0.968 2.30 0.5 0.74", "165 Ga2Zn2 0.981 1.95 1.4 0.73", "166 Ga2Zn 0.994 1.63 1.1 0.23", "167 Ga2Zn 0.977 2.20 1.6 0.88", "168 Ga2Zn 0.978 1.99 0.4 0.79", "169 Ga3 0.979 2.06 0.8 0.95", "170 Ga2Zn 1.068 1.39 0.4 1.14", "171 GaZn2 0.972 2.25 0.3 0.61", "172 Ga3 1.012 1.68 0.6 1.16", "173 Ga2Zn2 0.983 1.83 0.9 0.49"], "mean_eV": 1.03, "standard_deviation_eV": 0.38, "mean_by_metals_eV": {"Ga2": "0.77 at 3 sites", "Ga2Zn2": "0.86 at 5 sites", "Ga2Zn": "0.95 at 32 sites", "Ga3": "1.08 at 50 sites", "Ga3Zn": "1.27 at 7 sites"}}, "O_on_which_no_minimum_was_kept": {"Ga3Zn": 1}, "cell's_gap_eV": {"r²SCAN": 2.12, "HSE06": 3.35, "DD-PBE0": 4.66, "HISS": 4.3, "HSE06, relaxed": 3.4}, "lowest_at_charge_+1": [{"site": "O 148 (Ga3)", "its_metals_in_the_perfect_film_(and_how_many_O_each_has)": "Ga at 1.90 Å (5 O), Ga at 1.93 Å (5 O), Ga at 1.96 Å (5 O)", "hydrogen_is": "a hydroxyl", "hydrogen": [{"nearest_O_Å": 0.986, "next_O_Å": 1.75, "between_those_O_Å": 2.72, "nearest_O's_metals": "Ga at 1.88 Å (4 O), Ga at 2.00 Å (5 O)", "Bader_charge_e": 0.63}], "H's_wavenumbers_cm⁻¹": [3294, 1201, 734], "film's_change": {"furthest_move": "Ga by 1.12 Å", "move_over_0.5_Å": "1 Ga, 1 Zn and 4 O", "bonds_broken": "4 Ga–O and 1 Zn–O", "bonds_made": "3 Ga–O and 1 Zn–O"}, "atoms_within_3.5_Å_xyz": "H 0.00 0.00 0.00; O 0.36 0.85 0.35; O -0.34 -1.49 -0.85; Ga -0.21 1.27 2.10; Ga 1.50 1.93 -0.87; Zn 0.53 -0.71 -2.61; Ga 1.15 -2.50 -0.39; O -0.92 -0.27 2.78; O 1.31 1.04 -2.46; Ga -2.05 -2.13 -0.59; O 2.55 -1.89 0.61", "formation_energy_eV": {"r²SCAN": -0.61, "HSE06": -0.38, "DD-PBE0": 0.16, "HISS": 0.0, "HSE06, relaxed": -0.35}}, {"site": "O 148 (Ga3)", "its_metals_in_the_perfect_film_(and_how_many_O_each_has)": "Ga at 1.90 Å (5 O), Ga at 1.93 Å (5 O), Ga at 1.96 Å (5 O)", "hydrogen_is": "a hydroxyl", "hydrogen": [{"nearest_O_Å": 0.983, "next_O_Å": 1.75, "between_those_O_Å": 2.71, "nearest_O's_metals": "Ga at 1.91 Å (5 O), Ga at 1.96 Å (5 O)", "Bader_charge_e": 0.63}], "H's_wavenumbers_cm⁻¹": [3338, 1169, 715], "film's_change": {"furthest_move": "Zn by 1.10 Å", "move_over_0.5_Å": "1 Zn, 1 Ga and 2 O", "bonds_broken": "2 Ga–O and 1 Zn–O", "bonds_made": "2 Ga–O and 1 Zn–O"}, "atoms_within_3.5_Å_xyz": "H 0.00 0.00 0.00; O 0.38 0.84 0.35; O -0.22 -1.60 -0.68; Ga 0.17 1.04 2.24; Ga 1.55 1.87 -0.85; Zn 0.75 -0.87 -2.50; Ga 1.35 -2.41 -0.09; O 1.40 0.95 -2.42; O -0.84 -0.44 2.81; Ga -1.92 -2.27 -0.47; O 1.87 0.18 2.67; O 2.66 -1.69 1.05; O -1.70 1.59 -2.48; O 2.26 -2.05 -1.63", "formation_energy_eV": {"r²SCAN": -0.49, "HSE06": -0.25, "DD-PBE0": 0.28, "HISS": 0.1, "HSE06, relaxed": -0.23}}], "lowest_H⁻_at_charge_−1,_from_171_starts": [{"hydrogen_is": "H on metal", "hydrogen": [{"nearest_O_Å": 2.67, "its_metals": "Ga at 1.55 Å (4 O)", "Bader_charge_e": -0.4}], "H's_wavenumbers_cm⁻¹": [1940, 714, 618], "film's_change": {"furthest_move": "O by 1.74 Å", "move_over_0.5_Å": "2 O", "bonds_broken": "1 Ga–O", "bonds_made": "1 Ga–O and 1 Zn–O"}, "atoms_within_3.5_Å_xyz": "H 0.00 0.00 0.00; Ga 0.23 0.04 1.54; O 1.03 2.32 -0.83; O 2.05 -0.91 -1.48; O -1.27 1.50 1.87; Ga 1.97 0.91 -1.67; O 2.01 -0.92 1.70; O -0.69 -1.32 2.45; O 1.15 1.58 2.29; O -0.03 -2.74 -1.43; Ga 3.02 -0.94 0.12; Ga 1.31 2.80 0.91; Zn 0.80 -1.51 -2.90; O 3.34 0.94 -0.21; O 0.93 0.50 -3.33", "formation_energy_eV": {"r²SCAN": 0.28, "HSE06": 0.1, "DD-PBE0": -0.49, "HISS": -0.42, "HSE06, relaxed": 0.08}}, {"hydrogen_is": "H on metal", "hydrogen": [{"nearest_O_Å": 2.512, "its_metals": "Ga at 1.55 Å (3 O), Zn at 2.23 Å (4 O)", "Bader_charge_e": -0.42}], "H's_wavenumbers_cm⁻¹": [1981, 693, 640], "film's_change": {"furthest_move": "Ga by 0.93 Å", "move_over_0.5_Å": "1 Ga and 2 O", "bonds_broken": "1 Ga–O and 1 Zn–O", "bonds_made": "1 Ga–O"}, "atoms_within_3.5_Å_xyz": "H 0.00 0.00 0.00; Ga 1.49 0.19 -0.40; Zn -1.61 0.97 1.21; O -1.57 -0.96 1.71; O -1.67 2.04 -0.36; O 2.14 -1.61 -0.53; Zn -1.73 0.87 -1.98; O -0.11 1.04 2.60; O 2.45 1.08 0.88; O -0.50 -2.78 -0.19; O 1.72 1.04 -2.00; Ga 1.09 -2.55 0.71; Ga -2.22 -1.95 0.03; O -2.79 -0.44 -0.92; O -0.69 -0.60 -2.96; O 1.28 -1.70 2.34; Ga -0.08 -0.78 3.15; Ga 1.59 1.76 2.39", "formation_energy_eV": {"r²SCAN": 0.33, "HSE06": 0.2, "DD-PBE0": -0.31, "HISS": -0.1, "HSE06, relaxed": 0.18}}], "level_(+1/−1)_with_H⁻_alone_at_−1,_from_the_conduction_edge_eV": {"r²SCAN": 0.44, "HSE06": 0.24, "DD-PBE0": -0.33, "HISS": -0.21, "HSE06, relaxed": 0.22}, "methods_agree_on_its_sign": false, "lowest_hydroxyls_beside_two_trapped_electrons_at_charge_−1,_from_342_starts": [{"hydrogen_is": "a hydroxyl", "hydrogen": [{"nearest_O_Å": 0.964, "next_O_Å": 2.3, "between_those_O_Å": 3.08, "nearest_O's_metals": "Ga at 2.06 Å (6 O), Zn at 2.17 Å (5 O), Ga at 2.17 Å (5 O)", "Bader_charge_e": 0.57}], "trapped_electrons": {"of_the_highest_filled_level": "Ga with 3 O has 32% (and gains 0.91 e), Ga with 5 O has 12% (and gains 0.26 e)", "closest_of_those_metals": "Ga–Ga at 2.56 Å, against 3.18 in the perfect film"}, "H's_wavenumbers_cm⁻¹": [3766, 759, 681], "film's_change": {"furthest_move": "O by 2.52 Å", "move_over_0.5_Å": "1 O and 2 Zn", "bonds_broken": "3 Ga–O and 4 Zn–O", "bonds_made": "2 Ga–O and 3 Zn–O"}, "atoms_within_3.5_Å_xyz": "H 0.00 0.00 0.00; O -0.35 -0.52 -0.74; O 2.00 0.94 0.62; O -0.58 2.45 0.12; Ga -1.97 -1.70 0.09; Ga -1.88 0.34 -1.81; Zn 0.74 -2.31 -1.27; Ga 0.82 2.30 1.27; O -2.77 0.28 0.01; Ga 2.44 0.66 -1.18; O 2.25 -1.02 -1.82; Ga -0.93 -1.71 2.44; Zn -2.26 1.97 0.91; O 1.12 -1.52 2.50; O 0.17 1.43 2.79; O -0.73 -3.19 -0.20; O -2.39 -1.53 -1.86; O 1.68 1.95 -2.26", "formation_energy_eV": {"r²SCAN": 0.43, "HSE06": 0.2, "DD-PBE0": -0.33, "HISS": -0.13, "HSE06, relaxed": 0.17}, "notes": ["The film doesn't go back once this form is undone, but in r²SCAN stays 1.41 eV over where it began, which could hide a gain of its own."]}, {"hydrogen_is": "a hydroxyl", "hydrogen": [{"nearest_O_Å": 0.966, "next_O_Å": 2.64, "between_those_O_Å": 2.69, "nearest_O's_metals": "Ga at 1.98 Å (5 O), Ga at 2.07 Å (4 O)", "Bader_charge_e": 0.56}], "trapped_electrons": {"of_the_highest_filled_level": "Ga with 4 O has 23% (and gains 0.57 e), Ga with 4 O has 19% (and gains 0.54 e)", "closest_of_those_metals": "Ga–Ga at 2.53 Å, against 3.13 in the perfect film"}, "H's_wavenumbers_cm⁻¹": [3748, 839, 465], "film's_change": {"furthest_move": "O by 1.37 Å", "move_over_0.5_Å": "1 O", "bonds_broken": "2 Ga–O"}, "atoms_within_3.5_Å_xyz": "H 0.00 0.00 0.00; O 0.34 0.39 0.81; Ga 1.95 -0.51 1.54; O -1.91 -0.83 1.62; Ga -1.06 1.00 2.20; O -0.13 0.34 -2.81; O -2.17 1.00 -1.53; O 2.74 -0.81 -0.18; Zn -1.79 -0.69 -2.28; O -1.67 -2.32 -1.25; Ga -0.71 2.04 -2.30; O 0.91 -1.75 2.48; Ga -0.81 -2.26 2.10; O 2.49 2.07 -0.54", "formation_energy_eV": {"r²SCAN": 0.44, "HSE06": 0.17, "DD-PBE0": -0.33, "HISS": -0.11, "HSE06, relaxed": 0.15}}, {"hydrogen_is": "a hydroxyl", "hydrogen": [{"nearest_O_Å": 0.989, "next_O_Å": 1.74, "between_those_O_Å": 2.66, "nearest_O's_metals": "Ga at 1.88 Å (5 O), Ga at 2.07 Å (5 O)", "Bader_charge_e": 0.62}], "trapped_electrons": {"of_the_highest_filled_level": "Ga with 3 O has 24% (and gains 0.82 e), Zn with 3 O has 17% (and gains 0.40 e)", "closest_of_those_metals": "Ga–Zn at 2.45 Å, against 3.40 in the perfect film"}, "H's_wavenumbers_cm⁻¹": [3267, 1036, 876], "film's_change": {"furthest_move": "O by 2.29 Å", "move_over_0.5_Å": "2 O, 1 Zn and 1 Ga", "bonds_broken": "4 Ga–O and 2 Zn–O", "bonds_made": "1 Ga–O and 2 Zn–O"}, "atoms_within_3.5_Å_xyz": "H 0.00 0.00 0.00; O -0.02 -0.83 -0.53; O 0.07 1.73 0.18; Ga -1.08 -0.30 -2.00; Ga 1.44 1.62 1.38; O -2.50 -0.79 0.48; Ga -1.37 -2.34 -0.09; O 2.70 0.29 0.73; O -0.72 1.58 -2.49; Zn -1.85 -0.67 2.32; O 0.92 0.71 2.92; Ga 0.05 2.86 -1.36; Ga 3.07 0.00 -1.07; O -1.69 -2.16 -1.95; O 2.39 1.29 -2.20", "formation_energy_eV": {"r²SCAN": 0.53, "HSE06": 0.27, "DD-PBE0": -0.26, "HISS": -0.09, "HSE06, relaxed": 0.25}, "notes": ["The film doesn't go back once this form is undone, but in r²SCAN stays 1.94 eV over where it began, which could hide a gain of its own."]}], "that_level_with_the_lower_of_H⁻_and_a_hydroxyl_beside_two_trapped_electrons_eV": {"r²SCAN": 0.44, "HSE06": 0.24, "DD-PBE0": -0.33, "HISS": -0.21, "HSE06, relaxed": 0.22}, "methods_agree_on_that_one's_sign": false, "notes": ["The defect was undone at 48 minima of charge +1, and the film gained under 0.05 eV at each."], "run_times": ["rough r²SCAN relaxations of a search, in our DFT code, 172 runs (174 to 175 atoms): 55 to 3,162 s each on 4 vCPUs (AMD EPYC, Intel Xeon).", "r²SCAN single points at the search's sites, with the search for lower states, in our DFT code, 5 runs (175 atoms): 24 to 117 s each on one H100.", "r²SCAN relaxation and single point, in our DFT code, 13 runs (174 to 175 atoms): 210 to 536 s each on 8 vCPUs (AMD EPYC, AMD EPYC 9755, Intel Xeon).", "single points in HSE06, DD-PBE0, HISS, with the search for lower states, in our DFT code, 22 runs (174 to 175 atoms): 38 to 73 s each on one H100.", "HSE06 relaxation and single point, in our DFT code, 10 runs (174 to 175 atoms): 22 to 37 s each on one H100.", "single points in r²SCAN, HSE06, DD-PBE0, HISS, with the search for lower states, in our DFT code (174 atoms): 124 s on one H100.", "single points in HSE06, with the search for lower states, in our DFT code (174 atoms): 39 s on one H100.", "the whole cell's rough r²SCAN force constants, by finite differences, in our DFT code, 16 runs (175 atoms): 129 to 165 s each on one H100.", "r²SCAN saddle search and single point, in our DFT code, 11 runs (175 atoms): 206 to 854 s each on 8 vCPUs (AMD EPYC, Intel Xeon).", "HSE06 saddle search and single point, in our DFT code, 11 runs (175 atoms): 25 to 44 s each on one H100.", "the molecule H₂ in each method, in our DFT code (2 atoms): 41 s on one H200.", "r²SCAN force constants by finite differences, in our DFT code, 10 runs (175 atoms): 460 to 949 s each on 8 vCPUs (AMD EPYC, AMD EPYC 9755, Intel Xeon).", "HSE06 relaxation and single point, in our DFT code, with no result as it stopped with an error: 3 s on one H100.", "HSE06 relaxation and single point, in our DFT code (175 atoms): 664 s on 16 vCPUs (Intel Xeon 6975P-C)."]}